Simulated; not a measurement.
{"formula": "Ba4ZrTi3O12", "space_group": "R-3m", "property": "Bader charges", "method": {"name": "r²SCAN, with Bader's analysis of the density", "program": "our DFT code", "known_error": "In our tests on over 100 crystals, our DFT code's and VASP's mean charges of an element differed by 0.01 e in the median, and by about 0.3 e at most, in perchlorates, where our DFT code's match a calculation with all the electrons."}, "notes": ["A Bader charge is not an oxidation state: in a salt it's usually smaller, and in an alloy it also counts how the atoms share the space.", "Our own script averages the atoms' charges, and gives any maximum of the density on a bond between two like atoms of a non-metal or metalloid to those atoms.", "The remaining notes are on the crystal's structure and ground state.", "The gap in r²SCAN is typically 20 to 30% too narrow, by our tests."], "structure": {"cell": {"a": 5.836, "c": 28.728}, "sites": [["Ba", "6c", 0, 0, 0.1321], ["Ba", "6c", 0, 0, 0.28], ["Zr", "3a", 0, 0, 0], ["Ti", "3b", 0, 0, 0.5], ["Ti", "6c", 0, 0, 0.4076], ["O", "18h", 0.1496, 0.8504, 0.4568], ["O", "18h", 0.1633, 0.8367, 0.6249]], "relaxed_in": "r²SCAN", "starting_structure": "a calculated one from the Open Quantum Materials Database"}, "values": {"mean_charges_e": {"Ba": 1.6, "Zr": 2.66, "Ti": 2.28, "O": -1.33}, "mean_basin_volumes_Å3": {"Ba": 22.5, "Zr": 9.9, "Ti": 6.8, "O": 13.5}}, "ground_state": {"method": "r²SCAN", "program": "our DFT code", "energy_above_hull_meV_per_atom": 25, "magnetic_order": "none"}, "run_times": {"this_property": ["Our DFT code, r²SCAN single point with Bader charges (20 atoms, 196 k-points): 22 s on 4 vCPUs (AMD EPYC)."]}}